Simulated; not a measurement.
{"series": "Ions by the loss of Cl from MF5Cl, in the gas", "what_changes": "the central atom, M", "about": "These values are gathered from the members' own records, and the series may have further members that aren't given here. A pair of members is compared in the methods that have both. The methods disagree on it if two put it in opposite orders, each by more than any stated margin, and it's otherwise too close to tell if one is within that margin. Signs are counted likewise. A percentage is null where the mean size is within the margin. Agreement between methods doesn't show that they're right.", "quantities": [{"quantity": "the threshold at 0 K of dissociative attachment, with the electron on what is lost, in eV", "methods_and_checks": ["A threshold is the least energy that an electron has to bring for the parts at rest, with no barrier or resonance calculated, and a negative one means that the step gives out energy. Single points in PySCF, in a triple-zeta basis with diffuse functions (quadruple zeta for CCSD(T)), on ωB97X-D3(BJ) structures, with a shared spin–orbit shift and, unless the value is vertical, zero-point energy. A member may never have been made. Each ion has the lowest form that any start reached. Other isomers weren't searched for, and may lie lower. Thresholds of attachment aren't checked against measurements."], "members": [{"member": "e⁻ + MoF5Cl → MoF5 + Cl⁻", "note": "CCSD(T) is unsure, since its triples move it by 0.64 eV for this value.", "ωB97M-V": -1.77, "PBE0-D3(BJ)": -1.49, "r²SCAN-D4": -1.04, "B2GP-PLYP-D3(BJ)": -1.35, "CCSD(T)": -1.5}, {"member": "e⁻ + WF5Cl → WF5 + Cl⁻", "ωB97M-V": -0.48, "PBE0-D3(BJ)": -0.24, "r²SCAN-D4": 0.1, "B2GP-PLYP-D3(BJ)": -0.19, "CCSD(T)": -0.32}, {"member": "e⁻ + SF5Cl → SF5 + Cl⁻", "ωB97M-V": -1.08, "PBE0-D3(BJ)": -1.14, "r²SCAN-D4": -1.24, "B2GP-PLYP-D3(BJ)": -1.17, "CCSD(T)": -1.0}], "agreement": {"margin": 0.05, "all methods": {"on_each_member's_sign": {"agree": 2, "disagree": 1}, "on_each_pair's_order": {"agree": 2, "disagree": 1}}, "PBE0-D3(BJ) against ωB97M-V": {"on_each_member's_sign": {"agree": 3, "disagree": 0}, "on_each_pair's_order": {"agree": 3, "disagree": 0}, "mean_difference": 0.153, "mean_absolute_difference_as_percent_of_the_mean_size": 17.4, "mean_absolute_difference_in_changes_between_members_as_percent_of_their_mean_size": 26.4}, "r²SCAN-D4 against ωB97M-V": {"on_each_member's_sign": {"agree": 2, "disagree": 1}, "on_each_pair's_order": {"agree": 2, "disagree": 1}, "mean_difference": 0.383, "mean_absolute_difference_as_percent_of_the_mean_size": 44.1, "mean_absolute_difference_in_changes_between_members_as_percent_of_their_mean_size": 69.0}, "B2GP-PLYP-D3(BJ) against ωB97M-V": {"on_each_member's_sign": {"agree": 3, "disagree": 0}, "on_each_pair's_order": {"agree": 3, "disagree": 0}, "mean_difference": 0.207, "mean_absolute_difference_as_percent_of_the_mean_size": 24.0, "mean_absolute_difference_in_changes_between_members_as_percent_of_their_mean_size": 39.5}, "CCSD(T) against ωB97M-V": {"on_each_member's_sign": {"agree": 3, "disagree": 0}, "on_each_pair's_order": {"agree": 3, "disagree": 0}, "mean_difference": 0.17, "mean_absolute_difference_as_percent_of_the_mean_size": 15.3, "mean_absolute_difference_in_changes_between_members_as_percent_of_their_mean_size": 14.7}}}, {"quantity": "the threshold at 0 K of dissociative ionisation, in eV", "methods_and_checks": ["A threshold is the least energy that an electron has to bring for the parts at rest, with no barrier or resonance calculated, and a negative one means that the step gives out energy. Single points in PySCF, in a triple-zeta basis with diffuse functions (quadruple zeta for CCSD(T)), on ωB97X-D3(BJ) structures, with a shared spin–orbit shift and, unless the value is vertical, zero-point energy. A member may never have been made. Each ion has the lowest form that any start reached. Other isomers weren't searched for, and may lie lower. The check that follows covers only the members that are marked as within it. On 16 measured thresholds of dissociative ionisation (of halomethanes, three hydrides and three carbonyls), ωB97M-V is off by a mean of 0.25 eV (2.1%), which passes the limit of 3% that was set beforehand, as do its trends."], "members": [{"member": "e⁻ + MoF5Cl → MoF5⁺ + Cl + 2 e⁻", "ωB97M-V": 12.04, "PBE0-D3(BJ)": 12.1, "r²SCAN-D4": 12.2, "B2GP-PLYP-D3(BJ)": 12.13, "CCSD(T)": 12.13}, {"member": "e⁻ + WF5Cl → WF5⁺ + Cl + 2 e⁻", "ωB97M-V": 12.29, "PBE0-D3(BJ)": 12.29, "r²SCAN-D4": 12.37, "B2GP-PLYP-D3(BJ)": 12.32, "CCSD(T)": 12.32}, {"member": "e⁻ + SF5Cl → SF5⁺ + Cl + 2 e⁻", "ωB97M-V": 12.11, "PBE0-D3(BJ)": 12.12, "r²SCAN-D4": 12.17, "B2GP-PLYP-D3(BJ)": 12.04, "CCSD(T)": 12.07}], "agreement": {"margin": 0.05, "all methods": {"on_each_member's_sign": {"agree": 3, "disagree": 0}, "on_each_pair's_order": {"agree": 2, "disagree": 1}}, "PBE0-D3(BJ) against ωB97M-V": {"on_each_member's_sign": {"agree": 3, "disagree": 0}, "on_each_pair's_order": {"agree": 2, "disagree": 0, "too_close_to_tell": 1}, "mean_difference": 0.0233, "mean_absolute_difference_as_percent_of_the_mean_size": 0.2, "mean_absolute_difference_in_changes_between_members_as_percent_of_their_mean_size": 24.0}, "r²SCAN-D4 against ωB97M-V": {"on_each_member's_sign": {"agree": 3, "disagree": 0}, "on_each_pair's_order": {"agree": 2, "disagree": 0, "too_close_to_tell": 1}, "mean_difference": 0.1, "mean_absolute_difference_as_percent_of_the_mean_size": 0.8, "mean_absolute_difference_in_changes_between_members_as_percent_of_their_mean_size": 40.0}, "B2GP-PLYP-D3(BJ) against ωB97M-V": {"on_each_member's_sign": {"agree": 3, "disagree": 0}, "on_each_pair's_order": {"agree": 2, "disagree": 1}, "mean_difference": 0.0167, "mean_absolute_difference_as_percent_of_the_mean_size": 0.5, "mean_absolute_difference_in_changes_between_members_as_percent_of_their_mean_size": 64.0}, "CCSD(T) against ωB97M-V": {"on_each_member's_sign": {"agree": 3, "disagree": 0}, "on_each_pair's_order": {"agree": 2, "disagree": 1}, "mean_difference": 0.0267, "mean_absolute_difference_as_percent_of_the_mean_size": 0.4, "mean_absolute_difference_in_changes_between_members_as_percent_of_their_mean_size": 52.0}}}, {"quantity": "the threshold at 0 K of dissociative attachment, with the electron on what remains, in eV", "methods_and_checks": ["A threshold is the least energy that an electron has to bring for the parts at rest, with no barrier or resonance calculated, and a negative one means that the step gives out energy. Single points in PySCF, in a triple-zeta basis with diffuse functions (quadruple zeta for CCSD(T)), on ωB97X-D3(BJ) structures, with a shared spin–orbit shift and, unless the value is vertical, zero-point energy. A member may never have been made. Each ion has the lowest form that any start reached. Other isomers weren't searched for, and may lie lower. Thresholds of attachment aren't checked against measurements."], "members": [{"member": "e⁻ + MoF5Cl → MoF5⁻ + Cl", "note": "CCSD(T) is unsure, since its triples move it by 1.13 eV for this value.", "ωB97M-V": -1.53, "PBE0-D3(BJ)": -1.14, "r²SCAN-D4": -0.36, "B2GP-PLYP-D3(BJ)": -1.09, "CCSD(T)": -1.34}, {"member": "e⁻ + WF5Cl → WF5⁻ + Cl", "note": "CCSD(T) is unsure, since its triples move it by 0.66 eV for this value.", "ωB97M-V": 0.76, "PBE0-D3(BJ)": 1.04, "r²SCAN-D4": 1.54, "B2GP-PLYP-D3(BJ)": 1.05, "CCSD(T)": 0.82}, {"member": "e⁻ + SF5Cl → SF5⁻ + Cl", "ωB97M-V": -1.61, "PBE0-D3(BJ)": -1.49, "r²SCAN-D4": -1.54, "B2GP-PLYP-D3(BJ)": -1.7, "CCSD(T)": -1.49}], "agreement": {"margin": 0.05, "all methods": {"on_each_member's_sign": {"agree": 3, "disagree": 0}, "on_each_pair's_order": {"agree": 3, "disagree": 0}}, "PBE0-D3(BJ) against ωB97M-V": {"on_each_member's_sign": {"agree": 3, "disagree": 0}, "on_each_pair's_order": {"agree": 3, "disagree": 0}, "mean_difference": 0.263, "mean_absolute_difference_as_percent_of_the_mean_size": 20.3, "mean_absolute_difference_in_changes_between_members_as_percent_of_their_mean_size": 11.4}, "r²SCAN-D4 against ωB97M-V": {"on_each_member's_sign": {"agree": 3, "disagree": 0}, "on_each_pair's_order": {"agree": 3, "disagree": 0}, "mean_difference": 0.673, "mean_absolute_difference_as_percent_of_the_mean_size": 51.8, "mean_absolute_difference_in_changes_between_members_as_percent_of_their_mean_size": 46.4}, "B2GP-PLYP-D3(BJ) against ωB97M-V": {"on_each_member's_sign": {"agree": 3, "disagree": 0}, "on_each_pair's_order": {"agree": 3, "disagree": 0}, "mean_difference": 0.213, "mean_absolute_difference_as_percent_of_the_mean_size": 21.0, "mean_absolute_difference_in_changes_between_members_as_percent_of_their_mean_size": 22.4}, "CCSD(T) against ωB97M-V": {"on_each_member's_sign": {"agree": 3, "disagree": 0}, "on_each_pair's_order": {"agree": 3, "disagree": 0}, "mean_difference": 0.123, "mean_absolute_difference_as_percent_of_the_mean_size": 9.5, "mean_absolute_difference_in_changes_between_members_as_percent_of_their_mean_size": 5.5}}}]}